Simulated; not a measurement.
{"formula": "CaF2", "space_group": "P4_2/mnm", "property": "electric field gradients and quadrupole couplings", "method": {"name": "r²SCAN", "program": "dft", "known_error": "In our tests on 74 crystals, 83 quadrupole couplings of various elements lay typically 10% from the measured ones, and within 25% four times in five, though small ones can be far off."}, "notes": ["The gradients are for atoms at rest. Vzz is the tensor's principal value of largest size. A coupling is the size of eQVzz/h, for the isotope's tabulated quadrupole moment Q (Stone, IAEA, INDC(NDS)-0833, 2021).", "The remaining notes are on the crystal's structure and ground state.", "The gap of a halide in r²SCAN is typically 25 to 35% too narrow, by our tests."], "structure": {"cell": {"a": 5.165, "c": 3.561}, "sites": [["Ca", "2a", 0, 0, 0], ["F", "4f", 0.3075, 0.3075, 0]], "relaxed_in": "r²SCAN", "starting_structure": "a calculated one from the Open Quantum Materials Database"}, "values": {"sites": {"Ca": {"Vzz_1e21_V_per_m2": 2.6, "asymmetry": 0.42, "Vzz_axis": "at right angles to c", "isotope": "43Ca", "quadrupole_coupling_size_MHz": 2.56, "highest_NQR_line_MHz": 0.54}, "F": {"Vzz_1e21_V_per_m2": -1.55, "asymmetry": 0.06}}}, "ground_state": {"method": "r²SCAN", "program": "dft", "energy_above_hull_meV_per_atom": 83, "magnetic_order": "none"}, "notes_on_the_results": {"notes": ["The remaining notes are on the crystal's structure and ground state.", "The crystal's relaxation began in space group Pnnm with 6 atoms in the primitive cell, and ended within 0.03 Å of the higher symmetry of space group P4_2/mnm.", "The crystal lies 83 meV per atom above another structure of this formula, a measured one (COD 2300449) in space group Fm-3m."]}, "run_times": {"this_property": ["r²SCAN single point with electric field gradients (6 atoms, 400 k-points): 5 s on 4 vCPUs (AMD EPYC)."]}}